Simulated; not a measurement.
{"formula": "K5NbO4Cl2", "space_group": "Amm2", "property": "orbital make-up of the electronic states", "method": {"name": "r²SCAN, with Löwdin's projections of the states", "program": "our DFT code", "known_error": "In our tests on 61 crystals, our DFT code and VASP agreed within 0.05 eV on a centre and 1 point on a share nine times in ten, but another choice of orbitals often changes a share by 10 to 60% of itself, and typically moves a centre by 0.1 eV, or by 0.3 for an early metal's d and 0.7 for a metal's p."}, "notes": ["Our DFT code projects the states on free atoms' orbitals, made orthogonal by Löwdin's method, and our own script averages over energy, so counts and shares are approximate.", "A shell's centre is the mean energy of the middle 80% of its filled states, over all its element's atoms, and its marks are the means around their 10% and 90% points. Its count includes its share of the bonds, so a formally empty shell has one too.", "What a shell has below the lowest energy that is counted, as in the 2s bands of N, O and F, is left out, so its count can be short.", "Energies are from the valence-band top, and states are counted down to −12 eV, or −17 for K 3p. A shell may have gaps between its marks, so its centre is a mean and needn't be a level. Weight in a distant band can pull a mark far out, and the centre too.", "The shares of the highest filled and the lowest empty state are means over any states that are degenerate with them. Those within 0.3 eV can differ, since a flatter band nearby can outweigh that state.", "The remaining notes are on the crystal's structure and ground state.", "In a wide-gap oxide of Ti, V, Nb, Ta, Mo or W, the gap in r²SCAN is typically 0 to 15% below the measured edge of absorption, by our tests."], "caution": "Some of these results are doubtful; see the notes after them.", "values": {"filled_shells": {"K 3p": {"electrons_per_atom": 6.0, "centre_eV": -11.76, "lower_mark_eV": -12.0, "upper_mark_eV": -11.3}, "Nb 4d": {"electrons_per_atom": 2.8, "centre_eV": -2.16, "lower_mark_eV": -2.4, "upper_mark_eV": -2.0}, "O 2p": {"electrons_per_atom": 5.0, "centre_eV": -1.04, "lower_mark_eV": -2.3, "upper_mark_eV": -0.2}, "Cl 3p": {"electrons_per_atom": 5.8, "centre_eV": -1.07, "lower_mark_eV": -1.6, "upper_mark_eV": -0.3}}, "shares_within_0.3_eV_of_the_valence_band_top_percent": {"O 2p": 80, "Cl 3p": 18, "the rest": 2}, "shares_within_0.3_eV_of_the_conduction_band_bottom_percent": {"Nb 4d": 2, "Cl 3p": 1, "O 2p": 1, "the rest": 97}, "shares_of_the_highest_filled_state_percent": {"Cl 3p": 90, "O 2p": 9, "the rest": 1}, "shares_of_the_lowest_empty_state_percent": {"Nb 4d": 1, "the rest": 99}}, "structure": {"cell": {"a": 8.321, "b": 10.19, "c": 6.548}, "sites": [["K", "2a", 0, 0, 0], ["K", "8f", 0.2916, 0.1802, 0.3867], ["Nb", "2b", 0.5, 0, 0.8998], ["O", "4c", 0.3216, 0, 0.0703], ["O", "4e", 0.5, 0.1479, 0.7312], ["Cl", "4d", 0, 0.195, 0.6548]], "relaxed_in": "r²SCAN", "starting_structure": "a calculated one from the Alexandria database"}, "ground_state": {"method": "r²SCAN", "program": "our DFT code", "energy_above_hull_meV_per_atom": 49, "magnetic_order": "none"}, "notes_on_the_results": {"notes": ["The highest energy at which K 3p holds most of the states is −11.19 eV, and the next band begins 8.70 eV above that.", "The rest of the states lies in shells that aren't named, such as most elements' outer s, or in no orbital, as between the atoms. At the conduction-band bottom it is so large that the named shells are a poor description. Most metals' empty p shells aren't projected on, so their neighbours' counts and shares take in part of that weight."]}, "run_times": {"this_property": ["Our DFT code, r²SCAN single point with density of states (12 atoms, 75 k-points, 700-point k-mesh for the density of states): 38 s on 16 vCPUs (Intel Xeon)."]}}